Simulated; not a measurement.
{"formula": "Cs2Y2ZrSe6", "space_group": "C2/m", "property": "refractive index and optical absorption", "method": {"name": "r²SCAN+rVV10 by independent particles, moved to HSE06's gap, without excitons, local fields, phonons or spin–orbit coupling", "program": "dft", "known_error": "In our tests on 54 crystals with direct gaps over 1.2 eV, it missed the refractive index measured below the gap by 3% on average, while Abbe numbers were about a quarter too high, and absorption near the edge was often only half the measured."}, "notes": ["The onsets share the error of HSE06's gap. In our tests on 150 semiconductors to which it gave 1 to 4 eV, HSE06 missed the measured gap by 0.3 eV on average, and was up to about 1 eV too narrow in ionic ones.", "Coordinates of k are in the reciprocal axes of the conventional cell.", "The remaining notes are on the crystal's structure and ground state.", "The gap in r²SCAN+rVV10 is typically 20 to 30% too narrow, by our tests."], "caution": "Some of these results are doubtful; see the notes after them.", "structure": {"cell": {"a": 7.044, "b": 12.16, "c": 8.813, "beta": 106.02}, "sites": [["Cs", "4g", 0, 0.1701, 0], ["Y", "4h", 0, 0.333, 0.5], ["Zr", "2c", 0, 0, 0.5], ["Se", "4i", 0.2556, 0, 0.3177], ["Se", "8j", 0.2233, 0.1582, 0.6836]], "relaxed_in": "r²SCAN+rVV10", "starting_structure": "a calculated one from the Alexandria database"}, "values": {"refractive_index_at_long_wavelengths": 2.36, "electronic_permittivity": 5.55, "refractive_index_at_589_nm": 2.58, "refractive_index_at_589_nm_by_polarisation": {"perpendicular to the ab plane": 2.4, "along a": 2.66, "along b": 2.67}, "birefringence_at_long_wavelengths": 0.163, "birefringence_at_589_nm": 0.272, "abbe_number": null, "onset_of_direct_absorption_at_1_per_μm_eV": 2.86, "onset_above_band_gap_eV": 0.64, "onset_of_direct_absorption_at_10_per_μm_eV": 2.97, "direct_absorption_at_589_nm_per_μm": 0, "efficiency_of_an_ideal_solar_cell_0.5_μm_thick_by_direct_absorption_percent": 5.0}, "ground_state": {"method": "r²SCAN+rVV10", "program": "dft", "energy_above_hull_meV_per_atom": 0, "magnetic_order": "none"}, "notes_on_the_results": {"notes": ["Every transition is moved up by 0.53 eV, which makes the least direct gap 2.74 eV, as in HSE06. The band gap in HSE06 is 2.22 eV, and without phonons nothing is absorbed between the two.", "The transition across r²SCAN+rVV10's least direct gap, at the zone-boundary point k = (0, 1, 0), is forbidden or nearly so: its Kane energy 2|p|²/m is under 0.01 eV. The first transition at that point whose mean Kane energy is 1 eV or more lies 0.39 eV higher.", "Some polarisation reaches 1 per μm at 2.81 eV, and at 3.00 eV all of them do, a spread of 0.19 eV. The first polarisation lies along b and the last perpendicular to the ab plane, 90° apart.", "Up to 10 eV, the mean ε₂, smoothed by 0.1 eV, has peaks of 8.5 at 3.3 eV, 5.3 at 4.4 eV and 7.5 at 6.1 eV.", "The mean index rises by 0.2597 from 656 to 486 nm, for an Abbe number of 6.1, which doesn't count, since the crystal absorbs at or near those wavelengths.", "Sunlight (AM1.5G) offers 10.2 mA/cm² above the band gap of 2.22 eV, of which a film 500 nm thick on a mirror, with no reflection at its front, absorbs 2.9 by direct transitions. With only the radiative loss of a perfect absorber with that gap, a film's efficiency would be 5.0%. With so indirect a gap a real film also absorbs with a phonon's help, as silicon does, and could be far more efficient.", "Spin–orbit coupling, which is left out, narrows the least direct gap by 0.10 eV, and may move the onsets by as much."]}, "run_times": {"this_property": ["HSE06 single point with band energies (11 atoms, 30 k-points, bands at 4 k-points): 14 s on 16 vCPUs (AMD EPYC).", "r²SCAN+rVV10 single point with independent-particle optics (11 atoms, 48 k-points, 152 bands, k·p interpolation between the k-points): 2.4 min on 4 vCPUs (Intel Xeon).", "r²SCAN+rVV10 single point with independent-particle optics (11 atoms, 48 k-points, 1 k-point for the optics, 37 empty bands): 73 s on 4 vCPUs (Intel Xeon).", "Together these used 18 vCPU-minutes."]}}